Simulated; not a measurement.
{"formula": "Hf3RhIr2Al3", "space_group": "P-62m", "property": "Bader charges", "method": {"name": "r²SCAN, with Bader's analysis of the density", "program": "our DFT code", "known_error": "In our tests on over 100 crystals, our DFT code's and VASP's mean charges of an element differed by 0.01 e in the median, and by about 0.3 e at most, in perchlorates, where our DFT code's match a calculation with all the electrons."}, "notes": ["A Bader charge is not an oxidation state: in a salt it's usually smaller, and in an alloy it also counts how the atoms share the space.", "Our own script averages the atoms' charges, and gives any maximum of the density on a bond between two like atoms of a non-metal or metalloid to those atoms.", "Electrons between the atoms, as in an electride, count as an atom's unless the density has a maximum there.", "The values leave out spin–orbit coupling."], "structure": {"cell": {"a": 7.197, "c": 3.391}, "sites": [["Hf", "3f", 0.4033, 0, 0], ["Rh", "1a", 0, 0, 0], ["Ir", "2d", "1/3", "2/3", 0.5], ["Al", "3g", 0.7404, 0, 0.5]], "relaxed_in": "r²SCAN", "starting_structure": "a calculated one from the Open Quantum Materials Database"}, "values": {"mean_charges_e": {"Hf": 1.7, "Rh": -3.41, "Ir": -3.14, "Al": 1.54}, "mean_basin_volumes_Å3": {"Hf": 13.4, "Rh": 29.3, "Ir": 28.9, "Al": 8.3}}, "ground_state": {"method": "r²SCAN", "program": "our DFT code", "energy_above_hull_meV_per_atom": 1, "magnetic_order": "none"}, "run_times": {"this_property": ["Our DFT code, r²SCAN single point with Bader charges (9 atoms, 686 k-points): 47 s on 4 vCPUs (AMD EPYC)."]}}